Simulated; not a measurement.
{"material": "amorphous SiO₂/largely crystalline HfO₂ with an oxide layer of 50% Sc and 50% Y", "family": "dipole layers between amorphous silica and largely crystalline hafnia", "design": {"dopant": "Y", "codopant": "Sc", "share": 50}, "added_cations_1e14_per_cm2": {"Sc": 3.63, "Y": 3.63}, "method": "Learned potentials made this structure. NEP89 quenched the two films, and PET-MAD relaxed them, and then, with every mass set to 25 u, melted the middle of the stack at 5000 K, held it at 3200 K for 4.5 ps, cooled it to 1400 K in 9 ps and then to 100 K, and relaxed it. r²SCAN at 500 eV (PAW, Γ point, dipole correction) then relaxed it for up to 12 steps, towards 0.12 eV/Å. Atoms tagged 0 stayed where the potentials put them, and those tagged 2 moved as one body. The undoped stacks' and crystalline oxides' values were calculated beforehand in the DFT code, with the same PAW files. A threshold shift is the vacuum step of a blank, which is the same stack with a layer of HfO₂, less this stack's.", "check_against_measurements": "This method missed its check: for six elements, differences between mean shifts were 0.32 V off, where 0.25 was allowed and predicting no change gives 0.44. That supports a large change's direction, and not its size. The other quantities are unchecked. Measured with Sc alone, in other stacks: −0.05 V for a whole film of its oxide, with fixed charge taken out (Adachi et al., ECS Transactions 11(4), 157, 2007). Measured with Y alone, in other stacks: −0.14 V for 0.1 nm of its oxide, and −0.22 V for 0.7 nm (Zheng et al., IEEE Transactions on Electron Devices, 2022).", "limits": "There is no silicon channel, gate metal or fixed charge, and the layer was put at the interface by hand. The potentials have no explicit long-range electrostatics. PET-MAD's energies favour large dipoles more than r²SCAN's do, so it probably exaggerates differences between layers. The slab's free faces can set its gap. The melt's height is fixed by an assumed volume for each oxide, which the added thickness mostly repeats.", "note": "This is one small glass. Its step scatters from glass to glass by 0.6 to 1.2 V, depending on the layer, so only the mean of many is a prediction. A state's shares are as the DFT code divides it among the atoms, and another division would give other shares.", "zero_of_the_shifts": "The blank only adds HfO₂ to HfO₂, which should shift nothing, yet its vacuum step lies 0.26 ± 0.05 V from that of the stack with no layer, for an unknown cause. So the zero of these shifts is unsure by about that much, and those from the blank were mostly more negative than the measured ones.", "threshold_shift_of_all_cells_V": {"mean": -0.287, "standard_error": 0.081, "cells": 128, "mean_from_the_stack_with_no_layer": -0.023}, "r2SCAN": {"vacuum_step_hafnia_less_silica_eV": -1.209, "slab_gap_eV": 3.869, "highest_filled_state_shares": {"O": 0.93, "Si": 0.01, "Hf": 0.01, "Y": 0.04, "Sc": 0.0}, "lowest_empty_state_shares": {"O": 0.41, "Si": 0.0, "Hf": 0.57, "Y": 0.0, "Sc": 0.01}, "threshold_shift_V": 0.038, "largest_force_left_eV_per_angstrom": 0.09, "dopants": {"Sc": {"effective_coordination_number": 4.19, "oxygen_bond_angstrom": 2.019, "share_of_its_oxygens_on_Si": 0.53, "share_of_its_oxygens_on_Hf": 0.33}, "Y": {"effective_coordination_number": 5.35, "oxygen_bond_angstrom": 2.278, "share_of_its_oxygens_on_Si": 0.44, "share_of_its_oxygens_on_Hf": 0.5}}, "Si_O_Si_bridges": 40, "oxygens_on_one_Si": 15, "O_O_bonds": 0}, "structure_from_the_learned_potentials": {"cell_angstrom": [10.5, 10.5, 29.0], "elements": "O O O O O Si Si O O O O O O O Si O O Si O O O Si Si Si Si O O Si O O O Si O Si O O O O O O O Si O O O Si O Si O O Si Si O O Si O Si O O Si Si O O O Si O Si O O Si O Si Hf Hf Hf Hf Hf O O O O Hf O O Hf O Hf Hf Hf O O O O Hf O Hf O O O O O O O O O O O O O O O Hf Hf O Hf O Hf O O O Hf O Hf O O O O Hf O Hf O Hf Hf Hf O O O O O O O O O Hf O O O Y O O O O Y Y O Sc Sc O O O Y Sc Sc O", "tags": "11101111001111100001111010001011000001101101100001000001001011000110000121212121212221212211122211122221221121121221221211112211111121221221221111111111111111111111", "positions_angstrom": [[6.514, 8.248, 14.161], [6.056, 6.923, 11.835], [2.216, 4.482, 9.982], [6.349, 4.383, 5.758], [6.741, 8.815, 9.411], [7.151, 7.474, 12.894], [3.547, 3.952, 10.72], [8.256, 6.377, 13.319], [3.03, 7.819, 6.111], [0.044, 4.913, 8.489], [10.392, 0.422, 9.875], [7.745, 0.25, 10.32], [5.616, 3.253, 14.315], [4.657, 5.086, 10.53], [3.681, 10.256, 14.984], [4.617, 9.996, 6.279], [5.6, 1.878, 5.765], [1.66, 4.864, 8.545], [2.139, 3.711, 7.513], [3.224, 3.562, 12.264], [7.064, 4.585, 11.474], [7.292, 1.594, 11.046], [2.425, 8.434, 9.3], [7.954, 4.515, 6.023], [6.158, 5.694, 10.747], [3.749, 8.804, 8.46], [10.024, 2.492, 7.444], [2.183, 3.877, 5.892], [6.706, 2.559, 9.882], [4.959, 3.397, 7.838], [3.05, 8.746, 14.943], [10.068, 1.799, 10.717], [3.728, 3.622, 5.462], [8.817, 10.15, 6.159], [9.662, 0.844, 5.427], [1.021, 2.878, 5.297], [1.15, 9.013, 8.457], [1.313, 2.083, 17.421], [6.558, 6.326, 9.271], [2.187, 6.271, 7.95], [8.722, 1.969, 11.726], [2.198, 2.008, 16.034], [5.723, 0.973, 8.237], [9.308, 8.588, 9.906], [2.335, 7.957, 10.731], [6.803, 7.678, 8.31], [1.872, 5.429, 5.484], [10.202, 9.527, 8.941], [5.679, 7.827, 7.141], [3.689, 0.686, 13.7], [5.149, 3.364, 6.21], [10.038, 2.383, 5.816], [9.385, 9.998, 7.66], [8.171, 4.303, 7.638], [5.798, 0.552, 6.655], [4.14, 2.519, 10.099], [9.48, 3.697, 8.386], [8.848, 3.365, 5.277], [8.188, 10.311, 16.142], [4.233, 8.568, 6.946], [7.896, 9.18, 10.487], [9.501, 3.012, 9.792], [7.244, 10.468, 6.276], [8.555, 5.945, 5.506], [9.135, 7.288, 6.226], [0.792, 2.211, 11.619], [5.364, 2.359, 9.014], [8.223, 7.359, 7.584], [0.26, 7.228, 6.403], [1.817, 6.752, 6.439], [8.934, 8.699, 5.424], [1.993, 7.768, 15.804], [1.095, 1.4, 23.287], [5.384, 4.907, 19.672], [3.689, 3.15, 22.202], [0.047, 8.51, 19.557], [8.938, 6.65, 22.179], [1.246, 3.101, 19.801], [2.573, 4.899, 21.907], [6.553, 6.67, 19.928], [7.818, 4.901, 21.894], [5.573, 4.053, 16.182], [5.06, 3.154, 23.676], [7.502, 10.144, 23.712], [6.354, 1.399, 23.298], [9.231, 10.238, 19.979], [3.69, 6.652, 22.2], [7.858, 3.174, 18.398], [8.936, 10.15, 22.178], [2.247, 3.148, 23.723], [6.704, 4.951, 18.071], [1.66, 8.327, 17.353], [8.214, 1.748, 14.184], [6.355, 4.9, 23.296], [10.304, 3.15, 23.654], [1.099, 4.898, 23.289], [4.197, 4.832, 17.989], [9.184, 8.354, 18.136], [9.239, 4.943, 18.125], [5.1, 1.406, 21.717], [5.1, 8.4, 21.715], [7.503, 6.65, 23.71], [2.245, 6.65, 23.716], [3.988, 10.034, 20.058], [7.819, 8.4, 21.891], [10.347, 1.404, 21.697], [3.96, 3.273, 20.099], [4.096, 8.363, 18.02], [10.347, 8.404, 21.699], [5.17, 10.076, 15.577], [3.828, 1.399, 18.338], [6.356, 8.398, 23.294], [7.973, 6.626, 18.476], [7.503, 3.151, 23.712], [1.099, 8.401, 23.287], [3.964, 6.592, 19.994], [3.688, 10.153, 22.199], [5.059, 10.153, 23.671], [0.89, 5.324, 12.643], [2.244, 10.151, 23.72], [2.773, 6.599, 18.267], [9.244, 6.65, 20.079], [5.361, 1.307, 19.612], [6.715, 1.422, 18.092], [10.306, 6.651, 23.653], [5.059, 6.652, 23.675], [9.22, 3.151, 20.031], [5.383, 8.371, 19.587], [9.254, 1.531, 17.977], [2.804, 3.267, 18.411], [2.688, 0.425, 16.118], [0.142, 4.935, 19.563], [8.936, 3.151, 22.179], [0.056, 1.467, 19.537], [2.571, 1.402, 21.904], [10.347, 4.898, 21.701], [7.516, 3.316, 16.35], [2.574, 8.404, 21.906], [5.097, 4.905, 21.716], [1.203, 10.227, 19.305], [10.303, 10.156, 23.653], [7.818, 1.4, 21.901], [1.225, 6.856, 19.616], [7.963, 10.19, 18.071], [9.719, 4.089, 14.332], [6.45, 3.145, 19.875], [1.236, 2.292, 14.794], [7.715, 3.809, 13.382], [3.099, 6.615, 16.205], [1.606, 4.929, 18.099], [6.232, 1.381, 12.244], [3.435, 3.049, 16.257], [5.236, 7.752, 15.953], [9.49, 2.253, 15.675], [6.505, 10.023, 19.627], [10.194, 6.047, 13.886], [1.16, 3.497, 13.03], [6.675, 8.118, 17.75], [0.701, 7.337, 15.024], [5.871, 5.762, 15.506], [7.046, 10.48, 14.364], [2.904, 10.075, 18.243], [4.584, 2.251, 12.979], [7.799, 8.792, 12.059]]}, "structure_after_r2SCAN": {"cell_angstrom": [10.5, 10.5, 29.0], "elements": "O O O O O Si Si O O O O O O O Si O O Si O O O Si Si Si Si O O Si O O O Si O Si O O O O O O O Si O O O Si O Si O O Si Si O O Si O Si O O Si Si O O O Si O Si O O Si O Si Hf Hf Hf Hf Hf O O O O Hf O O Hf O Hf Hf Hf O O O O Hf O Hf O O O O O O O O O O O O O O O Hf Hf O Hf O Hf O O O Hf O Hf O O O O Hf O Hf O Hf Hf Hf O O O O O O O O O Hf O O O Y O O O O Y Y O Sc Sc O O O Y Sc Sc O", "tags": "11101111001111100001111010001011000001101101100001000001001011000110000121212121212221212211122211122221221121121221221211112211111121221221221111111111111111111111", "positions_angstrom": [[6.816, 8.485, 14.14], [6.138, 7.101, 11.846], [2.209, 4.487, 9.978], [6.349, 4.383, 5.758], [6.685, 8.839, 9.378], [7.291, 7.726, 12.806], [3.58, 4.111, 10.718], [8.439, 6.641, 13.129], [3.03, 7.819, 6.111], [0.044, 4.913, 8.489], [10.496, 0.409, 9.847], [7.755, 0.346, 10.002], [5.582, 3.385, 14.296], [4.585, 5.338, 10.505], [3.677, 10.591, 14.758], [4.617, 9.996, 6.279], [5.6, 1.878, 5.765], [1.66, 4.864, 8.545], [2.139, 3.711, 7.513], [3.288, 3.74, 12.26], [6.863, 4.648, 11.592], [7.392, 1.59, 10.955], [2.43, 8.511, 9.334], [7.954, 4.515, 6.023], [6.116, 5.828, 10.79], [3.749, 8.804, 8.46], [10.024, 2.492, 7.444], [2.183, 3.877, 5.892], [6.793, 2.643, 9.854], [4.959, 3.397, 7.838], [2.766, 9.252, 14.717], [10.152, 1.777, 10.697], [3.728, 3.622, 5.462], [8.817, 10.15, 6.159], [9.662, 0.844, 5.427], [1.021, 2.878, 5.297], [1.15, 9.013, 8.457], [1.674, 2.396, 17.525], [6.605, 6.354, 9.308], [2.187, 6.271, 7.95], [8.836, 1.681, 11.69], [2.347, 2.404, 16.016], [5.723, 0.973, 8.237], [9.275, 8.601, 9.874], [2.364, 8.091, 10.783], [6.803, 7.678, 8.31], [1.872, 5.429, 5.484], [10.202, 9.527, 8.941], [5.679, 7.827, 7.141], [3.614, 1.058, 13.505], [5.149, 3.364, 6.21], [10.038, 2.383, 5.816], [9.385, 9.998, 7.66], [8.171, 4.303, 7.638], [5.798, 0.552, 6.655], [4.273, 2.672, 10.18], [9.48, 3.697, 8.386], [8.848, 3.365, 5.277], [8.426, 10.89, 15.936], [4.233, 8.568, 6.946], [7.878, 9.307, 10.352], [9.494, 2.993, 9.802], [7.244, 10.468, 6.276], [8.555, 5.945, 5.506], [9.135, 7.288, 6.226], [0.847, 2.306, 11.586], [5.433, 2.394, 9.02], [8.223, 7.359, 7.584], [0.26, 7.228, 6.403], [1.817, 6.752, 6.439], [8.934, 8.699, 5.424], [2.024, 8.173, 15.711], [1.478, 1.965, 23.119], [5.724, 5.464, 19.497], [4.072, 3.715, 22.034], [0.373, 9.025, 19.342], [9.32, 7.215, 22.011], [1.59, 3.658, 19.729], [2.956, 5.463, 21.738], [6.905, 7.228, 19.807], [8.201, 5.466, 21.726], [5.632, 4.359, 16.042], [5.443, 3.719, 23.508], [7.885, 10.709, 23.544], [6.737, 1.963, 23.13], [9.588, 10.828, 19.786], [4.073, 7.216, 22.031], [8.181, 3.781, 18.201], [9.318, 10.714, 22.01], [2.629, 3.712, 23.555], [7.019, 5.522, 17.904], [1.751, 8.733, 17.285], [8.045, 2.24, 13.983], [6.738, 5.464, 23.128], [10.687, 3.714, 23.486], [1.482, 5.462, 23.121], [4.496, 5.338, 17.806], [9.398, 8.943, 17.987], [9.545, 5.497, 17.954], [5.482, 1.971, 21.549], [5.483, 8.965, 21.547], [7.886, 7.215, 23.542], [2.628, 7.215, 23.548], [4.383, 10.615, 19.894], [8.202, 8.964, 21.723], [10.729, 1.968, 21.529], [4.326, 3.835, 19.946], [4.298, 8.921, 17.873], [10.73, 8.969, 21.531], [5.203, 10.25, 15.174], [4.25, 1.981, 18.17], [6.739, 8.962, 23.126], [8.269, 7.171, 18.311], [7.886, 3.716, 23.544], [1.481, 8.966, 23.118], [4.315, 7.134, 19.812], [4.071, 10.718, 22.03], [5.442, 10.718, 23.502], [1.148, 5.519, 12.595], [2.627, 10.715, 23.552], [3.037, 7.138, 18.151], [9.594, 7.211, 19.895], [5.746, 1.849, 19.456], [7.065, 1.997, 17.936], [10.688, 7.216, 23.485], [5.442, 7.216, 23.507], [9.569, 3.697, 19.835], [5.693, 8.888, 19.379], [9.579, 2.084, 17.765], [3.099, 3.789, 18.332], [2.995, 0.884, 16.051], [0.444, 5.474, 19.414], [9.319, 3.716, 22.011], [0.419, 2.011, 19.35], [2.954, 1.967, 21.736], [10.73, 5.463, 21.533], [7.665, 3.818, 16.152], [2.957, 8.968, 21.738], [5.48, 5.469, 21.548], [1.558, 10.726, 19.229], [10.686, 10.72, 23.484], [8.201, 1.964, 21.733], [1.561, 7.376, 19.534], [8.348, 10.83, 17.914], [9.834, 4.361, 14.129], [6.817, 3.718, 19.702], [1.27, 2.583, 14.859], [7.623, 4.409, 13.6], [3.288, 7.164, 16.073], [1.904, 5.444, 17.983], [6.284, 1.28, 12.097], [3.487, 3.555, 16.166], [5.462, 8.03, 15.809], [9.473, 2.499, 15.419], [6.867, 10.514, 19.354], [10.397, 6.289, 13.728], [1.222, 3.668, 12.967], [6.827, 8.435, 17.523], [0.735, 7.52, 15.07], [6.005, 5.96, 15.136], [7.174, 10.799, 14.124], [3.231, 10.682, 18.14], [4.738, 2.445, 12.77], [7.806, 9.063, 11.951]]}, "run_times": ["melt and quench of 2 cells with the learned potential PET-MAD, 64 runs (164 atoms): 2,066 to 5,312 s each on 4 vCPUs (AMD EPYC, Intel Xeon).", "r²SCAN relaxation, 128 runs (164 atoms): 88 to 698 s each on 16 vCPUs (AMD EPYC, Intel Xeon).", "HSE06 single point, 4 runs (164 atoms): 453 to 908 s each on 16 vCPUs (AMD EPYC, Intel Xeon)."]}